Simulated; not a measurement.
{"material": "amorphous SiO₂/largely crystalline HfO₂ with an oxide layer of 50% Ca and 50% Pb", "family": "dipole layers between amorphous silica and largely crystalline hafnia", "design": {"dopant": "Ca", "codopant": "Pb", "share": 50}, "added_cations_1e14_per_cm2": {"Ca": 3.63, "Pb": 3.63}, "method": "Learned potentials made this structure. NEP89 quenched the two films, and PET-MAD relaxed them, and then, with every mass set to 25 u, melted the middle of the stack at 5000 K, held it at 3200 K for 4.5 ps, cooled it to 1400 K in 9 ps and then to 100 K, and relaxed it. r²SCAN at 500 eV (PAW, Γ point, dipole correction) then relaxed it for up to 12 steps, towards 0.12 eV/Å. Atoms tagged 0 stayed where the potentials put them, and those tagged 2 moved as one body. The undoped stacks' and crystalline oxides' values were calculated beforehand in the DFT code, with the same PAW files. A threshold shift is the vacuum step of a blank, which is the same stack with a layer of HfO₂, less this stack's.", "check_against_measurements": "This method missed its check: for six elements, differences between mean shifts were 0.32 V off, where 0.25 was allowed and predicting no change gives 0.44. That supports a large change's direction, and not its size. The other quantities are unchecked. No measured shift was compared for Ca. No measured shift was compared for Pb.", "limits": "There is no silicon channel, gate metal or fixed charge, and the layer was put at the interface by hand. The potentials have no explicit long-range electrostatics. PET-MAD's energies favour large dipoles more than r²SCAN's do, so it probably exaggerates differences between layers. The slab's free faces can set its gap. The melt's height is fixed by an assumed volume for each oxide, which the added thickness mostly repeats.", "note": "This is one small glass. Its step scatters from glass to glass by 0.6 to 1.2 V, depending on the layer, so only the mean of many is a prediction. A state's shares are as the DFT code divides it among the atoms, and another division would give other shares.", "zero_of_the_shifts": "The blank only adds HfO₂ to HfO₂, which should shift nothing, yet its vacuum step lies 0.26 ± 0.05 V from that of the stack with no layer, for an unknown cause. So the zero of these shifts is unsure by about that much, and those from the blank were mostly more negative than the measured ones.", "threshold_shift_of_all_cells_V": {"mean": -0.841, "standard_error": 0.073, "cells": 128, "mean_from_the_stack_with_no_layer": -0.576}, "r2SCAN": {"vacuum_step_hafnia_less_silica_eV": -1.54, "slab_gap_eV": 3.608, "highest_filled_state_shares": {"Si": 0.04, "O": 0.89, "Hf": 0.0, "Pb": 0.06, "Ca": 0.01}, "lowest_empty_state_shares": {"Si": 0.02, "O": 0.4, "Hf": 0.06, "Pb": 0.49, "Ca": 0.02}, "threshold_shift_V": -0.765, "largest_force_left_eV_per_angstrom": 0.089, "dopants": {"Ca": {"effective_coordination_number": 4.88, "oxygen_bond_angstrom": 2.304, "share_of_its_oxygens_on_Si": 0.52, "share_of_its_oxygens_on_Hf": 0.62}, "Pb": {"effective_coordination_number": 3.39, "oxygen_bond_angstrom": 2.364, "share_of_its_oxygens_on_Si": 0.93, "share_of_its_oxygens_on_Hf": 0.27}}, "Si_O_Si_bridges": 39, "oxygens_on_one_Si": 18, "O_O_bonds": 0}, "structure_from_the_learned_potentials": {"cell_angstrom": [10.5, 10.5, 29.0], "elements": "Si O Si Si Si O O Si O O Si O O O O O Si O Si O O O O Si O Si Si O O O O Si O O O Si Si Si O O O Si Si Si Si O Si O O O O O O Si O O Si O O O O O O O O O Si O O Si O O Hf Hf O O O O Hf O Hf O O O O O O O Hf O O O O Hf Hf O O O Hf Hf O O Hf Hf O O O Hf O O O O O O O Hf Hf O Hf O O O O O O O O Hf O Hf O Hf Hf O O Hf O Hf O Hf O Hf Hf O O Pb Pb O O O Pb O Ca O Ca Pb O O Ca Ca", "tags": "0001010000011000011101010110001101000011101101101010110000110100111010112122212111221112112122221221222122112211222122111122111212112112212211111111111111111111", "positions_angstrom": [[4.517, 4.554, 6.154], [3.075, 4.313, 6.847], [4.161, 9.939, 6.171], [6.418, 8.597, 12.207], [8.043, 7.101, 6.236], [4.133, 0.423, 10.171], [4.951, 3.144, 5.497], [3.866, 0.668, 8.652], [1.1, 3.578, 8.514], [8.564, 9.489, 8.602], [5.426, 1.963, 6.514], [9.114, 0.325, 10.87], [9.768, 6.011, 11.767], [9.339, 2.092, 8.242], [1.422, 2.11, 6.406], [8.844, 5.83, 5.64], [1.598, 0.598, 6.987], [8.226, 3.894, 15.325], [4.354, 0.41, 11.787], [7.617, 8.628, 11.092], [9.036, 8.365, 6.298], [3.614, 7.704, 10.163], [6.899, 2.22, 7.08], [10.296, 7.574, 11.982], [2.257, 0.732, 8.466], [4.607, 6.637, 10.731], [8.814, 9.391, 10.25], [7.51, 6.721, 7.734], [4.508, 1.939, 7.868], [8.569, 0.456, 6.345], [10.467, 6.455, 15.13], [9.578, 7.094, 16.299], [5.689, 4.797, 7.261], [3.546, 3.531, 13.451], [2.621, 10.382, 5.952], [6.006, 6.187, 8.033], [9.541, 4.578, 6.356], [8.461, 1.982, 6.861], [6.719, 8.576, 13.834], [5.661, 6.045, 9.601], [7.96, 7.304, 15.997], [9.264, 9.726, 7.135], [2.957, 4.909, 12.735], [3.999, 5.869, 15.412], [1.624, 3.633, 6.961], [9.752, 6.125, 17.659], [9.362, 2.977, 14.612], [5.227, 0.574, 5.699], [5.69, 10.02, 12.021], [0.638, 4.596, 6.096], [1.446, 4.514, 12.246], [5.017, 7.252, 7.312], [3.016, 10.382, 12.435], [5.073, 2.844, 13.362], [9.304, 4.631, 7.989], [4.519, 5.859, 5.163], [5.155, 7.275, 5.686], [0.322, 10.137, 7.18], [5.565, 7.257, 11.936], [9.556, 3.683, 13.033], [6.736, 7.377, 5.302], [10.202, 8.694, 16.44], [4.384, 8.617, 5.264], [4.37, 9.854, 7.81], [10.121, 8.395, 10.532], [9.924, 3.677, 10.493], [10.366, 4.508, 11.877], [8.979, 3.137, 5.839], [5.615, 6.067, 15.126], [10.008, 3.449, 8.874], [3.072, 5.958, 14.015], [1.393, 7.497, 12.206], [3.708, 2.98, 22.317], [1.881, 6.659, 19.677], [8.951, 1.57, 21.832], [3.71, 1.608, 23.791], [1.961, 4.098, 22.015], [4.858, 4.935, 18.814], [0.209, 2.984, 22.312], [7.287, 2.933, 20.28], [3.71, 8.805, 17.851], [10.419, 0.473, 19.23], [5.456, 1.57, 21.831], [3.706, 6.868, 23.762], [1.602, 2.714, 18.044], [9.08, 3.171, 18.142], [4.424, 9.572, 16.045], [1.963, 9.355, 22.003], [5.614, 6.508, 19.631], [3.756, 7.667, 19.892], [7.208, 4.429, 23.836], [5.594, 2.564, 17.608], [3.705, 4.426, 23.837], [0.211, 8.238, 22.283], [5.456, 5.576, 23.401], [8.957, 4.095, 22.02], [6.229, 3.876, 13.087], [3.714, 9.664, 23.821], [8.961, 0.314, 23.409], [5.201, 0.977, 16.393], [5.456, 4.096, 22.025], [0.21, 4.428, 23.83], [7.211, 8.235, 22.287], [3.618, 3.543, 17.91], [0.208, 6.868, 23.755], [5.454, 6.823, 21.809], [5.083, 10.241, 18.473], [7.026, 9.336, 18.462], [5.466, 9.353, 22.006], [1.96, 6.828, 21.805], [3.68, 4.506, 16.161], [2.2, 5.075, 18.545], [7.206, 1.61, 23.793], [0.212, 9.666, 23.821], [0.21, 1.609, 23.782], [8.879, 1.916, 19.698], [3.712, 8.236, 22.285], [7.206, 6.868, 23.764], [8.959, 6.814, 19.641], [3.521, 2.536, 19.898], [8.898, 8.529, 18.543], [0.074, 5.534, 19.96], [8.952, 6.825, 21.806], [7.215, 9.665, 23.826], [7.083, 8.054, 20.189], [7.424, 5.677, 19.21], [0.255, 2.874, 20.189], [1.96, 5.576, 23.394], [6.96, 9.852, 16.455], [7.206, 2.982, 22.318], [3.398, 1.741, 16.617], [5.947, 8.066, 15.706], [8.958, 5.576, 23.396], [1.852, 7.824, 18.029], [7.586, 0.505, 19.226], [5.463, 0.314, 23.41], [1.964, 1.572, 21.83], [0.263, 4.221, 18.424], [8.961, 9.353, 22.004], [1.964, 0.314, 23.407], [5.664, 7.742, 17.893], [1.785, 1.47, 19.588], [0.354, 9.216, 18.366], [5.329, 1.834, 14.614], [8.856, 1.467, 14.149], [7.948, 1.833, 11.972], [7.54, 5.527, 13.794], [3.858, 5.367, 11.493], [9.68, 8.409, 13.206], [4.906, 1.905, 12.048], [1.474, 8.002, 14.443], [0.34, 8.092, 20.119], [8.678, 9.692, 14.738], [0.271, 2.964, 15.391], [5.6, 1.595, 19.664], [2.065, 1.793, 14.791], [3.782, 7.271, 16.196], [2.295, 10.232, 18.583], [7.183, 4.208, 17.425], [2.12, 9.086, 10.742]]}, "structure_after_r2SCAN": {"cell_angstrom": [10.5, 10.5, 29.0], "elements": "Si O Si Si Si O O Si O O Si O O O O O Si O Si O O O O Si O Si Si O O O O Si O O O Si Si Si O O O Si Si Si Si O Si O O O O O O Si O O Si O O O O O O O O O Si O O Si O O Hf Hf O O O O Hf O Hf O O O O O O O Hf O O O O Hf Hf O O O Hf Hf O O Hf Hf O O O Hf O O O O O O O Hf Hf O Hf O O O O O O O O Hf O Hf O Hf Hf O O Hf O Hf O Hf O Hf Hf O O Pb Pb O O O Pb O Ca O Ca Pb O O Ca Ca", "tags": "0001010000011000011101010110001101000011101101101010110000110100111010112122212111221112112122221221222122112211222122111122111212112112212211111111111111111111", "positions_angstrom": [[4.517, 4.554, 6.154], [3.075, 4.313, 6.847], [4.161, 9.939, 6.171], [6.459, 8.602, 12.08], [8.043, 7.101, 6.236], [4.075, 0.373, 10.163], [4.951, 3.144, 5.497], [3.866, 0.668, 8.652], [1.1, 3.578, 8.514], [8.564, 9.489, 8.602], [5.426, 1.963, 6.514], [9.108, 0.288, 10.904], [9.848, 6.05, 11.636], [9.339, 2.092, 8.242], [1.422, 2.11, 6.406], [8.844, 5.83, 5.64], [1.598, 0.598, 6.987], [8.218, 3.968, 15.183], [4.439, 0.424, 11.748], [7.665, 8.535, 10.99], [9.036, 8.365, 6.298], [3.662, 7.761, 10.061], [6.899, 2.22, 7.08], [10.393, 7.6, 11.863], [2.257, 0.732, 8.466], [4.61, 6.674, 10.662], [8.854, 9.374, 10.222], [7.51, 6.721, 7.734], [4.508, 1.939, 7.868], [8.569, 0.456, 6.345], [10.566, 6.481, 14.904], [9.652, 7.147, 16.039], [5.689, 4.797, 7.261], [3.596, 3.535, 13.285], [2.621, 10.382, 5.952], [6.006, 6.187, 8.033], [9.541, 4.578, 6.356], [8.461, 1.982, 6.861], [6.813, 8.62, 13.676], [5.696, 6.049, 9.596], [8.038, 7.343, 15.772], [9.264, 9.726, 7.135], [2.987, 4.915, 12.598], [4.076, 5.909, 15.206], [1.624, 3.633, 6.961], [9.84, 6.204, 17.408], [9.389, 3.058, 14.53], [5.227, 0.574, 5.699], [5.804, 10.06, 11.865], [0.638, 4.596, 6.096], [1.48, 4.49, 12.148], [5.017, 7.252, 7.312], [3.142, 10.397, 12.474], [5.134, 2.894, 13.174], [9.304, 4.631, 7.989], [4.519, 5.859, 5.163], [5.155, 7.275, 5.686], [0.322, 10.137, 7.18], [5.529, 7.301, 11.887], [9.585, 3.768, 12.976], [6.736, 7.377, 5.302], [10.277, 8.75, 16.172], [4.384, 8.617, 5.264], [4.37, 9.854, 7.81], [10.2, 8.422, 10.422], [9.922, 3.66, 10.482], [10.403, 4.546, 11.812], [8.979, 3.137, 5.839], [5.682, 6.119, 14.906], [10.008, 3.449, 8.874], [3.124, 5.99, 13.84], [1.488, 7.524, 12.075], [3.798, 3.075, 22.032], [1.952, 6.717, 19.399], [9.041, 1.664, 21.547], [3.8, 1.702, 23.506], [2.05, 4.192, 21.73], [4.972, 5.008, 18.511], [0.299, 3.078, 22.028], [7.371, 3.016, 19.991], [3.78, 8.857, 17.628], [10.503, 0.556, 18.947], [5.546, 1.664, 21.546], [3.796, 6.962, 23.477], [1.7, 2.758, 17.767], [9.167, 3.248, 17.879], [4.496, 9.595, 15.816], [2.053, 9.449, 21.718], [5.708, 6.572, 19.365], [3.836, 7.729, 19.608], [7.298, 4.523, 23.551], [5.658, 2.597, 17.358], [3.795, 4.52, 23.552], [0.301, 8.332, 21.998], [5.546, 5.67, 23.116], [9.046, 4.19, 21.736], [6.256, 3.957, 12.882], [3.804, 9.758, 23.536], [9.051, 0.408, 23.124], [5.282, 1.0, 16.161], [5.546, 4.19, 21.74], [0.3, 4.523, 23.545], [7.301, 8.329, 22.002], [3.71, 3.585, 17.661], [0.297, 6.962, 23.47], [5.544, 6.917, 21.524], [5.166, 10.294, 18.228], [7.122, 9.41, 18.217], [5.555, 9.447, 21.721], [2.05, 6.922, 21.52], [3.766, 4.524, 15.909], [2.301, 5.128, 18.286], [7.295, 1.704, 23.508], [0.302, 9.76, 23.536], [0.3, 1.704, 23.497], [8.971, 1.996, 19.42], [3.802, 8.33, 22.0], [7.295, 6.963, 23.479], [9.058, 6.882, 19.366], [3.608, 2.607, 19.632], [8.987, 8.6, 18.279], [0.169, 5.601, 19.673], [9.042, 6.919, 21.521], [7.305, 9.759, 23.542], [7.17, 8.139, 19.919], [7.512, 5.755, 18.984], [0.35, 2.959, 19.904], [2.05, 5.67, 23.109], [7.033, 9.908, 16.215], [7.295, 3.076, 22.033], [3.478, 1.758, 16.366], [6.01, 8.101, 15.509], [9.048, 5.67, 23.111], [1.913, 7.883, 17.763], [7.678, 0.594, 18.933], [5.553, 0.408, 23.125], [2.054, 1.666, 21.545], [0.359, 4.273, 18.116], [9.05, 9.447, 21.719], [2.054, 0.408, 23.122], [5.767, 7.801, 17.654], [1.861, 1.537, 19.319], [0.431, 9.288, 18.096], [5.444, 1.872, 14.396], [8.92, 1.548, 14.052], [7.988, 1.915, 11.86], [7.597, 5.58, 13.602], [3.843, 5.384, 11.339], [9.779, 8.456, 13.067], [4.987, 1.94, 11.869], [1.587, 8.047, 14.307], [0.421, 8.172, 19.848], [8.745, 9.763, 14.539], [0.288, 3.093, 15.331], [5.692, 1.65, 19.4], [2.054, 1.868, 14.638], [3.849, 7.287, 16.016], [2.373, 10.292, 18.332], [7.218, 4.255, 17.265], [2.196, 9.157, 10.675]]}, "run_times": ["melt and quench of 2 cells with the learned potential PET-MAD, 64 runs (160 atoms): 2,418 to 5,605 s each on 4 vCPUs (AMD EPYC, Intel Xeon).", "r²SCAN relaxation, 128 runs (160 atoms): 101 to 1,026 s each on 16 vCPUs (AMD EPYC, Intel Xeon).", "HSE06 single point, 4 runs (160 atoms): 413 to 654 s each on 16 vCPUs (AMD EPYC)."]}